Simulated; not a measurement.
{"formula": "Cs3KMn2Cl8", "space_group": "P-3m1", "property": "relaxed structure and formation energy", "method": {"name": "r²SCAN+U+rVV10 (U = 1.7 eV on Mn)", "program": "dft", "known_error": "On oxides and halides with a U in our tests, it missed measured formation enthalpies by 0.03 eV per atom and volumes by 2% on average. Its competing phases and elements may have used any of our builds. Put on one zero, their energies agreed within 0.13 meV per atom in nine of ten, but about one magnetic run in fifty ended in another state."}, "notes": ["A learned potential took the relaxation's first steps, and DFT finished it. No distortion of lower symmetry was looked for, except any that an order of spins or orbitals brings, so the crystal may be unstable against one.", "The hull is built from a list of measured and predicted phases of these elements, in the same method. Most of those were relaxed by a learned potential and then loosely by DFT, which in a few left the potential's cell as it was.", "The energies of the metals with a U, and of O₂, F₂ and Cl₂, each have a shift that is fitted to measured formation enthalpies.", "A label such as Cs1 counts that element's sites, in the structure's order.", "The formation energy is relative to bcc Cs, bcc K, Mn's fitted energy and Cl₂'s fitted energy.", "Our list of phases has no other structure of this formula, so none was compared.", "In our tests on five chlorides and bromides, the gap in r²SCAN with a U was up to 1.5 eV too narrow.", "r²SCAN+U+rVV10 can choose the wrong magnetic order, or give one to a crystal that really has none."], "caution": "Some of these results are doubtful; see the notes after them.", "structure": {"cell": {"a": 7.47, "c": 9.747}, "sites": [["Cs", "1a", 0, 0, 0], ["Cs", "2d", "1/3", "2/3", 0.3821], ["K", "1b", 0, 0, 0.5], ["Mn", "2d", "1/3", "2/3", 0.8093], ["Cl", "2d", "1/3", "2/3", 0.0458], ["Cl", "6i", 0.1698, 0.8302, 0.6998]], "relaxed_in": "r²SCAN+U+rVV10 (U = 1.7 eV on Mn)", "before_relaxation": {"source": "a calculated one from the Alexandria database", "space_group": "P-3m1", "cell": {"a": 7.786, "c": 9.866}, "sites": [["Cs", "1a", 0, 0, 0], ["Cs", "2d", "1/3", "2/3", 0.3666], ["K", "1b", 0, 0, 0.5], ["Mn", "2d", "1/3", "2/3", 0.796], ["Cl", "2d", "1/3", "2/3", 0.0287], ["Cl", "6i", 0.1738, 0.8262, 0.6953]]}}, "values": {"formation_energy_eV_per_atom": -1.996, "energy_above_hull_meV_per_atom": 66, "band_gap_eV": 4.65, "gap_is_direct": true, "least_direct_gap_eV": 4.65, "density_g_per_cm3": 2.93, "volume_Å3_per_atom": 33.65, "magnetic_order": "antiferromagnetic", "kind_of_order_is_decided_in_this_method": false, "net_moment_μB_per_formula_unit": 0.0, "dimensions_of_bonding": 3, "is_polar": false, "nearest_neighbours_Å": {"Mn–Cl": 2.3, "K–Cl": 2.94, "Cs–Cl": 3.28}, "neighbours": {"Cs1": "12 Cl (6 at 3.66 and 6 at 4.34 Å) [distorted CsCl₁₂ icosahedron]", "Cs2": "10 Cl (1 at 3.28, 3 at 3.75 and 6 at 3.82 Å)", "K": "6 Cl at 2.94 Å [KCl₆ octahedron, angles 81 to 99°]", "Mn": "4 Cl (1 at 2.30 and 3 at 2.37 Å) [MnCl₄ tetrahedron, angles 101 to 117°]", "Cl1": "1 Mn at 2.30 Å and 4 Cs (1 at 3.28 and 3 at 4.34 Å)", "Cl2": "1 Mn at 2.37 Å, 1 K at 2.94 Å and 4 Cs (1 at 3.66, 1 at 3.75 and 2 at 3.82 Å)"}, "lowest_mixture_of_other_formulas": [{"formula": "Cs2MnCl4", "space_group": "I4/mmm", "share_of_atoms": 0.5, "formation_energy_eV_per_atom": -2.071, "structure_is_from": "the Materials Project"}, {"formula": "CsMnCl3", "space_group": "R-3m", "share_of_atoms": 0.357, "formation_energy_eV_per_atom": -1.982, "structure_is_from": "the Materials Project"}, {"formula": "KCl", "space_group": "Fm-3m", "share_of_atoms": 0.143, "formation_energy_eV_per_atom": -2.232, "structure_is_from": "the Materials Project"}], "energy_above_that_mixture_meV_per_atom": 66}, "notes_on_the_results": {"notes": ["The lowest orders that were compared lie within 1 meV per magnetic atom of each other, so in this method the crystal would order only below about 10 K, if at all, unless other pairs of spins couple more strongly.", "The magnetic order is undecided, since the lowest states are too close to rank with confidence.", "The gap depends on the order: in r²SCAN+U+rVV10 and on the same k-points, another state, with a net moment of 10.0 μB per formula unit, has a gap that is 0.06 eV narrower.", "Occupations of the d shells' natural orbitals, out of 1 for each spin, with U = 1.7 eV on Mn: Mn, majority 1.00 × 2, 0.99 × 3 and minority 0.08 × 3, 0.03 × 2.", "The band gap is direct, at Γ. The valence bands are as high at A, to within 0.01 eV."]}, "run_times": {"relaxation_and_ground_state": ["The learned potential PET-OMat, first guess at the structure, which DFT may not use (14 atoms): 8 s on 4 vCPUs (Intel Xeon).", "r²SCAN+U+rVV10 single point, 7 runs (spin-polarised): from 10 s (14 atoms, 18 k-points) to 20 s (28 atoms, 9 k-points, light settings) on 4 vCPUs, summing to 1.7 min.", "r²SCAN+U+rVV10 single point, 6 runs (spin-polarised): from 5 s (28 atoms, 18 k-points, light settings) to 7 s (14 atoms, 100 k-points) on 16 vCPUs (AMD EPYC), summing to 36 s.", "r²SCAN+U+rVV10 relaxation (14 atoms, 18 k-points, spin-polarised, 8 steps): 20 s on 16 vCPUs (AMD EPYC).", "r²SCAN+U+rVV10 single point with band energies, 2 runs (14 atoms, 100 k-points, spin-polarised): 10 s (bands at 24 k-points) and 21 s (bands at 6 k-points) on 16 vCPUs.", "Together these used 31 vCPU-minutes."]}}